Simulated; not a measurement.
{"reaction": "[Ru(C₂O₄)₂(H₂O)₂]⁻ ⇌ [Ru(C₂O₄)₂(OH)(H₂O)]²⁻ + H⁺", "what": "Loss of a proton from Ru(III) with 2 × oxalate, at a net charge of −1", "ligand": {"name": "oxalate", "as_a_neutral_molecule": "C₂H₂O₄", "SMILES_without_its_movable_protons,_and_with_its_donors_numbered": "[O-:1]C(=[O:2])C([O-:3])=[O:4]"}, "about": "An equilibrium in water at 25 °C and infinite dilution, of the sort that decides what wet etches, cleans and polishes dissolve and keep in solution. A complex here has one central atom, and is given in its lowest form found, with whatever number of bound waters that has. Ions and ligands are crossed to fill series, so many of these species would really precipitate, polymerise or react further, or form too slowly to be seen, and none of that is considered.", "series": ["Loss of a proton from M(III) with 2 × oxalate, at a net charge of −1", "Loss of a proton from Ru(III) with 2 × L, at a net charge of −1", "Loss of a proton from Ru(III) with n × oxalate, at a net charge of +3 − 2n", "Loss of a proton from Ru(III) with 2 × oxalate, at a net charge of q"], "method": {"solvent": "There are two models of the water, both inside a continuum. The fuller one gives each solute 12 explicit outer waters, beyond any that are bound to its centre. The other has no outer waters. The continuum has no hydrogen bonds, and hydrates small or highly charged ions too weakly, so without outer waters a reaction that neutralises charge is often too favourable by many powers of ten.", "structures": "The learned potential OrbMol-v2, with a cheap continuum and corrections from DFT, searched the number of bound waters, the donors, the protons' places, the shape and the conformation. The lowest forms were then relaxed in B3LYP-D4 by PySCF, in C-PCM water with SMD's radii, with def2-SVP on H to F, def2-TZVP on heavier atoms (less the main groups' f functions), and diffuse functions on N, chalcogens and halogens. They were ranked by their free energy in ωB97M-V, the main method, less 8 kJ/mol for each bound water, which is our estimate of its gain from outer waters. The lowest was given outer waters, as were any close second and any likely form with one or two more bound waters, which may last only among outer ones. The lowest of those was then taken, by that method and the potential's vibrations, or by DFT's own where those were in doubt. It's used in every method. The model with no outer waters uses the form from which that cluster was begun, which needn't be its own lowest. Except under its clusters, a species is described below as it is with no outer waters.", "outer_waters": "The learned potential searched about 250 arrangements of the outer waters on that form, and B3LYP-D4 relaxed the whole of the likeliest cluster in which the solute keeps its protons and ligands. Its vibrations are from one-sided differences of DFT's forces, less the potential's estimate of their anharmonic error. A solute X has the chemical potential of X(H₂O)₁₂, less that of (H₂O)₁₂ at a twelfth of the liquid's concentration. One minimum so stands for the liquid's many arrangements. Bound waters may come off as it relaxes, which leaves more than 12 outer ones, and those further ones are subtracted at water's own chemical potential. The solute's conformation isn't searched again among the waters, so it may keep an inner hydrogen bond that they would really open. A free ligand, or an ion with only water's ligands, usually has the mean of two or three independent searches. Any CCSD(T) value with outer waters is ωB97M-V's, plus what CCSD(T) changes in the reaction without them, in which each proton is for this counted as H₃O⁺ less H₂O. There is none if a species has another form among the waters.", "free_energies": "All methods share the terms for nuclear motion: a rigid rotor with B3LYP-D4's unscaled harmonic vibrations, from differences of its forces, with Grimme's free-rotor entropy for modes under about 100 cm⁻¹. Small imaginary wavenumbers, which waters' nearly free turns often give, count as real. The terms include the spin's multiplicity and the symmetry number, which for a complex and its clusters is that of its donors on the nearest ideal polyhedron, halved if it's chiral and its ligand isn't. A linear complex has the whole molecule's, if that is larger. Other forms, conformers and orbital degeneracy aren't counted. Solutes are at 1 mol/L, and water is the pure liquid.", "stand_ins": "So it searched again, with a closed-shell element standing in for the centre, for the forms and outer waters of [Ru(C₂O₄)₂(H₂O)₂]⁻, and for the forms and outer waters of [Ru(C₂O₄)₂(OH)(H₂O)]²⁻. DFT relaxed both results with the real element, and the second was taken if it was clearly lower or a new form.", "energies": "Final energies are single points by PySCF, in the def2-TZVPD basis with density fitting, in SMD's continuum of water at 25 °C, with SMD18's radii for Br and I and at least 2 Å for each metal. Elements past Kr have def2's scalar-relativistic core potentials, and there is no other relativity, no spin–orbit coupling and no counterpoise correction. The second continuum is C-PCM, with 1.2 times the van der Waals radii (1.32 Å for H, and at least 2.4 Å for metals) and no surface tensions. The values in a vacuum are on the same structures. There most ions with two or more negative charges don't bind their last electrons, which only the basis holds in. Open shells are unrestricted. Several fillings of the centre's open shell were tried where its levels lie close.", "water": "With outer waters, a water molecule's chemical potential is the step from (H₂O)₁₂ to (H₂O)₁₃, by the means of about 16 searches of each. Without them, it's that of one molecule in the continuum, at 55.34 mol/L.", "protons": "With outer waters, the proton's chemical potential is calculated, as the step from (H₂O)₁₂ to H⁺(H₂O)₁₂. Without them it isn't calculated: its hydration free energy is −1112.5 kJ/mol, which Tissandier and colleagues derived from measurements (as given by Kelly, Cramer and Truhlar, J. Phys. Chem. B 111, 408).", "properties": "Charges, spins and Wiberg's bond orders are of ωB97M-V's orbitals in SMD, in intrinsic atomic orbitals that are built on the free atoms' Hartree–Fock orbitals. The frontier levels are that calculation's too, where the lowest empty one is often a diffuse state, and the dipole is about the centre of mass.", "tests": "Of 464 species that were searched again with twice the starts, 13 came out over 14 kJ/mol lower with outer waters, which is 2.5 powers of ten in a constant, and 13 as much higher. The largest fall was 25 kJ/mol. Of 925 searches of outer waters on ions that had several, 1 ended over 25 kJ/mol above their middle one, or the lower of two. Such a stray is left out, but wouldn't be noticed in a complex with a ligand, which nearly always has only one. In 189 reactions with no outer waters, ωB97M-V/def2-QZVPPD was 2.9 kJ/mol from the main method on average (4.2% of their free energies' mean size). In 189 reactions with no outer waters, ωB97M-V by Psi4 was 0.9 kJ/mol from the main method on average (1.3% of their free energies' mean size).", "runs": "The runs below include those on rival forms, whose warnings needn't apply to the forms that are used."}, "results": [{"model": "with 12 outer waters", "equation": "[Ru(C₂O₄)₂(H₂O)₂]⁻ ⇌ [Ru(C₂O₄)₂(OH)(H₂O)]²⁻ + H⁺", "known_error": "Against 183 pKa values of complexes and oxoacids that were measured, or follow from measured constants, ωB97M-V's values with 12 outer waters were 1.6 powers of ten off on average (26% of their mean size), with a mean error of −0.3. The other methods' average misses were: PBE0-D3(BJ) 2.2, r²SCAN-D4 2.6, CCSD(T) 2.1 (on 81). Between like-charged cases that differ only in the ion or the ligand, the 1548 changes were off by 55% of their measured mean size, and 90% of the 1221 of a power of ten or more had the right sign. Within one oxidation state, the 563 changes were off by 80% of their measured mean size, and 85% of the 362 of a power of ten or more had the right sign. The check of ωB97M-V, whose marks were 2 powers of ten, 50% and 85%, was missed. For the 29 with this case's charges, the mean error was +0.0, with a standard deviation of 1.6. For the 3 with this ion, the mean error was −2.0. Too few have this ligand to give an error for those.", "scatter": "Independent searches of one solute's outer waters scatter by about 6 kJ/mol, which here is a standard deviation of about 1.4 in the value.", "pKa": {"ωB97M-V": 7.9, "PBE0-D3(BJ)": 6.9, "r²SCAN-D4": 6.6}, "agreement": "The 3 methods agree in sign, and span 1.3, or 16% of ωB97M-V's value. They share the structures and the model of the water, whose errors aren't in that spread."}, {"model": "with no outer waters", "equation": "[Ru(C₂O₄)₂(H₂O)₂]⁻ ⇌ [Ru(C₂O₄)₂(OH)(H₂O)]²⁻ + H⁺", "known_error": "Against 184 pKa values of complexes and oxoacids that were measured, or follow from measured constants, ωB97M-V's values with no outer waters were 3.7 powers of ten off on average (61% of their mean size), with a mean error of −1.6. The other methods' average misses were: PBE0-D3(BJ) 3.7, r²SCAN-D4 3.6, LC-ωPBE-D3(BJ) 3.8, CCSD(T) 4.3 (on 98). Between like-charged cases that differ only in the ion or the ligand, the 1583 changes were off by 91% of their measured mean size, and 87% of the 1256 of a power of ten or more had the right sign. Within one oxidation state, the 564 changes were off by 118% of their measured mean size, and 85% of the 363 of a power of ten or more had the right sign. The check of ωB97M-V, whose marks were 2 powers of ten, 50% and 85%, was missed. For the 29 with this case's charges, the mean error was +2.8, with a standard deviation of 2.9. For the 3 with this ion, the mean error was −3.6. Too few have this ligand to give an error for those.", "pKa": {"ωB97M-V": 3.3, "PBE0-D3(BJ)": 5.9, "r²SCAN-D4": 4.0, "LC-ωPBE-D3(BJ)": 6.2}, "agreement": "The 4 methods agree in sign, and span 2.9, or 88% of ωB97M-V's value. They share the structures and the model of the water, whose errors aren't in that spread.", "in_another_continuum": {"ωB97M-V in C-PCM": 3.2}}], "free_energy's_parts_kJ_per_mol": {"ωB97M-V energy in a vacuum": 1561.8, "ωB97M-V SMD solvation": -378.5, "the protons' cited hydration": -1112.5, "B3LYP-D4 nuclear motion, with spin and symmetry": -52.2, "total with no outer waters": 18.6, "ωB97M-V change to the model with outer waters": 26.5, "total with 12 outer waters": 45.1}, "species": [{"species": "[Ru(C₂O₄)₂(H₂O)₂]⁻", "spin": "doublet", "spins_tried": ["doublet", "quartet"], "ωB97M-V_⟨S²⟩": 0.753, "coordination_number": 6, "shape": "octahedral", "opposite_each_other": ["H₂O and carboxyl O of C₂O₄", "H₂O and carboxyl O of C₂O₄", "carboxyl O of C₂O₄ and carboxyl O of C₂O₄"], "bonds_to_the_centre": [{"donor": "carboxyl O of C₂O₄", "B3LYP-D4_lengths_Å": [2.011, 2.011, 2.049, 2.049], "ωB97M-V_bond_orders": [0.47, 0.47, 0.4, 0.4]}, {"donor": "H₂O", "B3LYP-D4_lengths_Å": [2.095, 2.096], "ωB97M-V_bond_orders": [0.31, 0.31]}], "ωB97M-V_charges_e": {"Ru": 1.36, "C₂O₄, on average": -1.38, "H₂O, on average": 0.2}, "ωB97M-V_spin_on_the_centre": 0.94, "most_positive_proton": {"on": "O", "ωB97M-V_charge_e": 0.447, "B3LYP-D4_bond_length_Å": 0.973}, "ωB97M-V_levels_eV": {"highest filled": -9.119, "lowest empty": -0.788}, "ωB97M-V_dipole_D": 22.13, "ωB97M-V_SMD_solvation_energy_kJ_per_mol": -405.9, "B3LYP-D4_zero_point_energy_kJ_per_mol": 273.7, "symmetry_number": 1.0, "searched": {"relaxations by the learned potential": 4312, "constitutions ranked by DFT": 353, "forms that DFT began to relax": 67}, "B3LYP-D4_harmonic_wavenumbers_cm⁻¹": "45 53 64 80 83 115 142 155 164 205 211 220 243 277 333 344 345 360 362 397 406 475 476 498 521 536 554 595 597 744 754 800 802 849 850 904 910 1271 1276 1381 1399 1591 1594 1684 1687 1697 1721 3707 3710 3786 3790", "B3LYP-D4_atoms_Å": "Ru 0.000 0.000 0.000; O 0.647 -1.868 -0.540; C 0.928 -2.649 0.447; O 1.300 -3.815 0.345; C 0.770 -1.990 1.852; O 0.302 -0.781 1.829; O 1.070 -2.600 2.872; O -1.944 -0.466 0.225; C -2.718 0.512 0.580; O -3.933 0.426 0.706; C -1.976 1.856 0.857; O -0.708 1.822 0.616; O -2.595 2.836 1.262; O 2.010 0.580 -0.120; O -0.361 0.678 -1.949; H 0.398 0.679 -2.557; H 2.643 -0.133 -0.316; H 2.212 1.308 -0.733; H -0.775 1.557 -2.016", "its_clusters_with_outer_waters": [{"hydrogen_bonds_given_to_the_outer_waters": 4, "hydrogen_bonds_taken_from_them": 8, "ωB97M-V_charge_on_them_e": 0.0, "B3LYP-D4_bonds_to_the_centre_Å": {"carboxyl O of C₂O₄": [2.021, 2.029, 2.054, 2.071], "H₂O": [2.049, 2.049]}, "ωB97M-V_chemical_potential_less_that_with_no_outer_waters_kJ_per_mol": -31.9}], "the_first_cluster's_B3LYP-D4_atoms_Å": "Ru 0.000 0.000 0.000; O 0.536 -1.751 -0.931; C 0.929 -2.685 -0.142; O 1.237 -3.823 -0.497; C 0.991 -2.271 1.362; O 0.565 -1.071 1.618; O 1.413 -3.052 2.205; O -1.904 -0.553 0.433; C -2.613 0.341 1.035; O -3.779 0.174 1.395; C -1.891 1.695 1.295; O -0.648 1.706 0.981; O -2.518 2.651 1.758; O 1.916 0.672 -0.275; O -0.637 0.865 -1.745; H -0.114 0.528 -2.521; H 2.442 0.398 -1.088; H 1.947 1.665 -0.192; H -0.778 1.865 -1.811; O -1.050 3.424 -2.008; H -0.272 3.851 -2.399; H -1.238 3.938 -1.179; O -2.772 -3.661 -1.669; H -2.615 -3.585 -0.698; H -2.779 -2.733 -1.997; O 3.280 -0.009 -2.430; H 3.737 0.758 -2.809; H 2.530 -0.197 -3.040; O 1.537 3.270 0.229; H 0.661 3.007 0.581; H 1.335 3.783 -0.568; O -4.836 -2.386 1.823; H -5.513 -2.579 1.156; H -4.527 -1.476 1.611; O -2.302 -3.282 1.041; H -2.008 -2.364 0.877; H -3.219 -3.147 1.373; O -1.580 4.829 0.280; H -1.922 4.159 0.914; H -2.307 5.459 0.163; O -0.411 -4.381 -2.851; H 0.270 -4.192 -2.174; H -1.267 -4.197 -2.384; O -0.867 -2.389 -4.670; H -1.037 -2.744 -5.555; H -0.640 -3.166 -4.093; O -2.641 -1.129 -2.869; H -2.058 -1.473 -3.580; H -2.098 -0.473 -2.397; O 0.827 -0.652 -3.419; H 0.315 -1.138 -4.103; H 0.795 -1.259 -2.646; O -5.516 1.790 2.906; H -4.865 1.283 2.374; H -6.221 1.153 3.094"}, {"species": "[Ru(C₂O₄)₂(OH)(H₂O)]²⁻", "spin": "doublet", "spins_tried": ["doublet", "quartet"], "ωB97M-V_⟨S²⟩": 0.753, "coordination_number": 6, "shape": "octahedral", "opposite_each_other": ["H₂O and carboxyl O of C₂O₄", "OH and carboxyl O of C₂O₄", "carboxyl O of C₂O₄ and carboxyl O of C₂O₄"], "bonds_to_the_centre": [{"donor": "carboxyl O of C₂O₄", "B3LYP-D4_lengths_Å": [2.039, 2.049, 2.067, 2.087], "ωB97M-V_bond_orders": [0.41, 0.4, 0.37, 0.33]}, {"donor": "OH", "B3LYP-D4_lengths_Å": [1.95], "ωB97M-V_bond_orders": [0.67]}, {"donor": "H₂O", "B3LYP-D4_lengths_Å": [2.148], "ωB97M-V_bond_orders": [0.27]}], "ωB97M-V_charges_e": {"Ru": 1.3, "C₂O₄, on average": -1.47, "H₂O": 0.17, "OH": -0.54}, "ωB97M-V_spin_on_the_centre": 0.87, "most_positive_proton": {"on": "O", "ωB97M-V_charge_e": 0.439, "B3LYP-D4_bond_length_Å": 0.972}, "ωB97M-V_levels_eV": {"highest filled": -8.403, "lowest empty": -0.028}, "ωB97M-V_dipole_D": 13.12, "ωB97M-V_SMD_solvation_energy_kJ_per_mol": -784.4, "B3LYP-D4_zero_point_energy_kJ_per_mol": 240.9, "symmetry_number": 0.5, "searched": {"relaxations by the learned potential": 1232, "constitutions ranked by DFT": 113, "forms that DFT began to relax": 35}, "B3LYP-D4_harmonic_wavenumbers_cm⁻¹": "61i 41 55 62 80 126 147 158 174 202 212 230 271 283 325 335 347 350 374 390 475 478 516 539 566 579 589 596 708 784 800 846 851 903 909 910 1297 1312 1403 1416 1597 1668 1673 1675 1696 3724 3741 3796", "B3LYP-D4_atoms_Å": "Ru 0.000 0.000 0.000; O -0.411 0.407 1.984; C -0.980 1.531 2.237; O -1.321 1.920 3.356; C -1.229 2.428 0.980; O -0.801 1.923 -0.120; O -1.785 3.521 1.100; O 1.885 0.804 -0.020; C 2.424 0.879 -1.186; O 3.546 1.330 -1.419; C 1.538 0.345 -2.355; O 0.381 -0.111 -2.000; O 1.952 0.375 -3.512; O -1.977 -0.838 -0.043; O 0.707 -1.784 0.347; H -2.357 -0.877 -0.937; H -1.986 -1.758 0.275; H 1.653 -1.830 0.131", "its_clusters_with_outer_waters": [{"hydrogen_bonds_given_to_the_outer_waters": 3, "hydrogen_bonds_taken_from_them": 9, "ωB97M-V_charge_on_them_e": -0.38, "B3LYP-D4_bonds_to_the_centre_Å": {"carboxyl O of C₂O₄": [2.038, 2.06, 2.061, 2.085], "OH": [1.958], "H₂O": [2.126]}, "ωB97M-V_chemical_potential_less_that_with_no_outer_waters_kJ_per_mol": -12.5}], "the_first_cluster's_B3LYP-D4_atoms_Å": "Ru 0.000 0.000 0.000; O -0.176 0.310 2.029; C -0.733 1.404 2.417; O -0.967 1.712 3.585; C -1.108 2.368 1.251; O -0.809 1.920 0.088; O -1.645 3.454 1.482; O 1.903 0.782 -0.126; C 2.340 0.935 -1.317; O 3.459 1.366 -1.620; C 1.343 0.534 -2.442; O 0.198 0.094 -2.027; O 1.647 0.640 -3.628; O -1.968 -0.788 0.159; O 0.698 -1.827 0.099; H -2.475 -0.864 -0.695; H -1.943 -1.681 0.568; H 1.678 -1.878 0.172; O 2.974 -2.369 3.244; H 2.000 -2.261 3.389; H 3.186 -3.244 3.603; O -1.089 -0.347 5.527; H -0.654 -1.059 5.015; H -1.053 0.411 4.905; O 3.924 1.692 -4.876; H 3.661 1.616 -5.805; H 3.161 1.330 -4.375; O -3.247 -0.808 -2.176; H -2.591 -1.259 -2.775; H -4.092 -1.269 -2.283; O -2.782 1.989 -1.988; H -2.100 2.021 -1.289; H -2.985 1.036 -2.085; O -1.168 -1.787 -3.554; H -0.833 -2.536 -3.003; H -0.660 -1.027 -3.197; O 3.440 -2.102 0.552; H 3.755 -2.953 0.213; H 3.327 -2.242 1.525; O -1.147 -3.108 1.491; H -1.303 -4.019 1.204; H -0.349 -2.791 0.983; O 5.165 1.995 0.484; H 5.936 2.406 0.066; H 4.561 1.779 -0.264; O -0.051 -3.604 -1.811; H 0.228 -2.947 -1.119; H -0.687 -4.179 -1.360; O 0.286 -1.922 3.597; H -0.249 -2.549 3.067; H 0.190 -1.082 3.092; O -2.260 4.734 3.880; H -2.582 5.586 3.550; H -2.025 4.229 3.070"}], "run_times": ["a search by a learned potential (OrbMol-v2, with a cheap continuum), with single points by B3LYP-D4 in C-PCM water in PySCF, 4 runs (25 atoms): 456 to 763 s each on 16 vCPUs (AMD EPYC).", "relaxation of the likeliest forms by B3LYP-D4 in C-PCM water, in PySCF, 16 runs (19 to 25 atoms): 633 to 4,183 s each on 16 vCPUs (AMD EPYC, Intel Xeon).", "a search by a learned potential (OrbMol-v2, with a cheap continuum), with single points and forces by B3LYP-D4 in C-PCM water in PySCF, 6 runs (24 to 25 atoms): 988 to 2,323 s each on 16 vCPUs (AMD EPYC, Intel Xeon).", "a search by a learned potential (OrbMol-v2, with a cheap continuum and a closed-shell stand-in for the centre), with single points by B3LYP-D4 in C-PCM water in PySCF, 2 runs (25 atoms): 837 to 979 s each on 16 vCPUs (AMD EPYC, Intel Xeon).", "a search by a learned potential (OrbMol-v2, with a cheap continuum and a closed-shell stand-in for the centre), with single points and forces by B3LYP-D4 in C-PCM water in PySCF, 6 runs (24 to 25 atoms): 1,423 to 2,190 s each on 16 vCPUs (AMD EPYC, Intel Xeon).", "a search by a learned potential (OrbMol-v2, with a cheap continuum), with single points by B3LYP-D4 in C-PCM water in PySCF (3 atoms): 18 s on 8 vCPUs (AMD EPYC).", "relaxation of the likeliest forms by B3LYP-D4 in C-PCM water, in PySCF (3 atoms): 17 s on 4 vCPUs (AMD EPYC).", "vibrations by B3LYP-D4 in C-PCM water, in PySCF (3 atoms): 5 s on 4 vCPUs (AMD EPYC).", "def2-TZVPD single points in PySCF, in four functionals in SMD water, and in ωB97M-V also in C-PCM and a vacuum, 10 runs (3 to 18 atoms): 11 to 1,596 s each on 4 vCPUs (AMD EPYC, Intel Xeon).", "def2-TZVPD single points in PySCF, in four functionals in SMD water, and in ωB97M-V also in C-PCM and a vacuum, 16 runs (19 to 22 atoms): 691 to 1,438 s each on 8 vCPUs (AMD EPYC, Intel Xeon).", "vibrations by B3LYP-D4 in C-PCM water, in PySCF, 2 runs (18 to 19 atoms): 1,043 to 1,045 s each on 16 vCPUs (AMD EPYC, Intel Xeon).", "a search of outer waters by a learned potential (OrbMol-v2, with a cheap continuum), 2 runs (54 to 55 atoms): 923 to 1,243 s each on 32 vCPUs (AMD EPYC).", "relaxation with outer waters by B3LYP-D4 in C-PCM water, in PySCF, 4 runs (54 to 55 atoms): 1,555 to 3,282 s each on 32 vCPUs (AMD EPYC, Intel Xeon).", "a search of outer waters by a learned potential (OrbMol-v2, with a cheap continuum), with a closed-shell stand-in for the centre, 2 runs (54 to 55 atoms): 763 to 1,288 s each on 32 vCPUs (AMD EPYC, Intel Xeon).", "vibrations with outer waters by B3LYP-D4 in C-PCM water, in PySCF, 8 runs (54 to 55 atoms): 1,997 to 3,567 s each on 32 vCPUs (AMD EPYC, Intel Xeon).", "def2-TZVPD single points in PySCF, in three functionals in SMD water, 2 runs (54 to 55 atoms): 1,206 to 1,394 s each on 32 vCPUs (AMD EPYC)."]}